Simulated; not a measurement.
{"material": "amorphous SiO₂/largely crystalline HfO₂ with an oxide layer of 75% V and 25% Tc", "family": "dipole layers between amorphous silica and largely crystalline hafnia", "design": {"dopant": "Tc", "codopant": "V", "share": 75}, "added_cations_1e14_per_cm2": {"Tc": 1.81, "V": 5.44}, "method": "Learned potentials made this structure. NEP89 quenched the two films, and PET-MAD relaxed them, and then, with every mass set to 25 u, melted the middle of the stack at 5000 K, held it at 3200 K for 4.5 ps, cooled it to 1400 K in 9 ps and then to 100 K, and relaxed it. r²SCAN at 500 eV (PAW, Γ point, dipole correction) then relaxed it for up to 12 steps, towards 0.12 eV/Å. Atoms tagged 0 stayed where the potentials put them, and those tagged 2 moved as one body. The undoped stacks' and crystalline oxides' values were calculated beforehand in the DFT code, with the same PAW files. A threshold shift is the vacuum step of a blank, which is the same stack with a layer of HfO₂, less this stack's. In trials with Tc alone, no chain of bonds joined the silica to the hafnia in 8 of 11 cells. The shift of such a cell is that of two separate faces with the oxide between them, and not of a bonded gate stack.", "check_against_measurements": "This method missed its check: for six elements, differences between mean shifts were 0.32 V off, where 0.25 was allowed and predicting no change gives 0.44. That supports a large change's direction, and not its size. The other quantities are unchecked. No measured shift was compared for Tc. No measured shift was compared for V.", "limits": "There is no silicon channel, gate metal or fixed charge, and the layer was put at the interface by hand. The potentials have no explicit long-range electrostatics. PET-MAD's energies favour large dipoles more than r²SCAN's do, so it probably exaggerates differences between layers. The slab's free faces can set its gap. The melt's height is fixed by an assumed volume for each oxide, which the added thickness mostly repeats.", "note": "This is one small glass. Its step scatters from glass to glass by 0.6 to 1.2 V, depending on the layer, so only the mean of many is a prediction. A state's shares are as the DFT code divides it among the atoms, and another division would give other shares.", "zero_of_the_shifts": "The blank only adds HfO₂ to HfO₂, which should shift nothing, yet its vacuum step lies 0.26 ± 0.05 V from that of the stack with no layer, for an unknown cause. So the zero of these shifts is unsure by about that much, and those from the blank were mostly more negative than the measured ones. This layer's mean shift is negative from the blank and positive from the stack with no layer, so the calculation doesn't show which way it moves a threshold.", "left_out_of_the_mean_because": "the gap was under 0.2 eV", "r2SCAN": {"vacuum_step_hafnia_less_silica_eV": -3.388, "slab_gap_eV": 0.024, "highest_filled_state_shares": {"O": 0.96, "Si": 0.04, "Hf": 0.0, "Tc": 0.0, "V": 0.0}, "lowest_empty_state_shares": {"O": 0.25, "Si": 0.0, "Hf": 0.03, "Tc": 0.03, "V": 0.69}, "threshold_shift_V": 1.482, "largest_force_left_eV_per_angstrom": 0.878, "dopants": {"Tc": {"effective_coordination_number": 3.93, "oxygen_bond_angstrom": 1.737, "share_of_its_oxygens_on_Si": 0.0, "share_of_its_oxygens_on_Hf": 0.44}, "V": {"effective_coordination_number": 4.0, "oxygen_bond_angstrom": 1.739, "share_of_its_oxygens_on_Si": 0.17, "share_of_its_oxygens_on_Hf": 0.7}}, "Si_O_Si_bridges": 45, "oxygens_on_one_Si": 6, "O_O_bonds": 0}, "structure_from_the_learned_potentials": {"cell_angstrom": [10.5, 10.5, 31.0], "elements": "O O O O O Si O Si O O O O Si O Si O Si O Si O O O O Si O Si Si Si O Si O O O Si O Si Si O Si Si O O Si O O Si O Si O O O O O O O Si Si O O O O Si O O O O O O Si O O Si O Hf O O O O Hf Hf O O Hf O O Hf O O Hf O Hf O O O O O Hf O Hf O O O O O O O Hf O O O Hf Hf Hf O O Hf O Hf Hf O O O Hf Hf Hf O O O O O O Hf Hf Hf O O Hf O O O O O O Hf O O Tc O O O O O O O O O O V O V V O O V O O O O O V O O V Tc", "tags": "000101110101011001100000000101101110000000101101110011000101111110111101122221211211221121212222121122221221211221121212221111222112111211111212111111111111111111111111111111", "positions_angstrom": [[1.98, 3.914, 8.073], [7.871, 2.614, 8.19], [5.545, 5.747, 6.695], [5.214, 8.303, 10.654], [4.013, 0.08, 6.114], [0.958, 1.347, 12.177], [3.382, 4.912, 10.576], [0.755, 4.514, 11.878], [9.98, 6.447, 5.313], [8.236, 2.871, 12.824], [4.756, 4.007, 8.462], [5.99, 1.244, 10.445], [0.583, 4.335, 8.802], [7.26, 9.569, 9.848], [3.776, 8.622, 11.294], [0.914, 9.46, 9.052], [7.845, 2.907, 6.576], [0.979, 2.954, 12.201], [1.99, 0.03, 9.632], [8.814, 4.104, 6.054], [8.344, 1.584, 5.74], [6.611, 7.559, 8.372], [1.002, 4.284, 5.659], [5.262, 9.753, 6.731], [1.362, 9.98, 6.538], [8.335, 0.04, 6.262], [10.143, 5.045, 6.153], [8.532, 1.316, 13.131], [5.351, 8.254, 6.107], [5.782, 5.148, 11.872], [3.95, 9.114, 12.819], [2.798, 0.661, 8.366], [9.82, 4.954, 12.476], [7.362, 0.414, 10.706], [2.081, 0.613, 13.074], [9.176, 7.733, 5.951], [5.084, 4.227, 6.893], [10.095, 8.07, 7.248], [2.203, 3.553, 6.485], [0.196, 9.522, 7.603], [6.27, 3.27, 6.325], [4.989, 9.603, 8.318], [3.525, 0.019, 13.471], [9.394, 0.018, 7.518], [8.65, 1.292, 10.265], [4.447, 5.329, 9.39], [2.123, 1.965, 6.18], [3.152, 5.893, 11.841], [7.582, 0.276, 12.325], [3.979, 6.638, 8.65], [6.756, 10.362, 6.602], [8.835, 9.25, 5.334], [2.775, 7.373, 11.345], [3.641, 7.414, 20.078], [10.26, 2.956, 8.975], [2.582, 0.539, 6.767], [6.294, 7.138, 6.824], [3.114, 9.841, 10.522], [7.734, 7.048, 6.143], [4.583, 5.937, 12.653], [8.359, 3.924, 10.482], [8.416, 4.289, 12.066], [5.325, 3.938, 17.617], [1.906, 5.319, 12.677], [1.083, 0.925, 10.631], [10.331, 5.324, 7.756], [5.825, 5.496, 10.306], [0.738, 4.921, 10.298], [8.771, 2.701, 9.496], [5.514, 3.554, 12.112], [3.7, 4.014, 6.076], [5.968, 8.721, 9.288], [7.106, 6.414, 16.218], [1.829, 7.284, 24.159], [5.326, 0.602, 25.687], [0.078, 0.915, 23.861], [5.325, 3.409, 25.625], [1.251, 6.783, 18.436], [8.83, 2.034, 24.154], [4.642, 10.482, 16.655], [5.23, 0.754, 18.541], [1.826, 0.602, 25.682], [3.669, 3.549, 21.541], [2.704, 9.835, 19.852], [5.33, 8.662, 25.633], [5.33, 7.286, 24.164], [1.909, 4.668, 21.815], [0.382, 0.449, 20.415], [3.58, 9.95, 25.259], [1.824, 7.531, 21.916], [0.08, 9.952, 25.257], [10.29, 8.173, 20.014], [3.578, 0.916, 23.867], [8.829, 5.849, 25.684], [5.324, 5.848, 25.687], [7.083, 8.694, 23.682], [10.45, 3.744, 21.601], [0.078, 6.168, 23.865], [7.726, 0.236, 18.165], [5.371, 7.581, 21.961], [1.827, 5.848, 25.68], [3.578, 6.169, 23.864], [1.825, 3.409, 25.62], [7.078, 6.17, 23.872], [5.311, 4.763, 21.801], [3.572, 3.438, 23.67], [0.076, 4.698, 25.249], [1.726, 2.224, 22.01], [0.078, 8.689, 23.679], [8.795, 7.63, 21.995], [8.749, 6.29, 20.476], [3.574, 4.698, 25.251], [5.327, 2.034, 24.158], [8.863, 2.422, 21.998], [3.621, 4.907, 19.95], [7.08, 9.952, 25.263], [3.579, 1.767, 20.36], [1.827, 2.034, 24.151], [7.062, 9.103, 21.528], [1.832, 8.66, 25.628], [8.827, 3.41, 25.623], [0.073, 3.44, 23.666], [1.997, 6.116, 20.386], [5.306, 6.167, 20.296], [10.393, 9.282, 21.74], [9.038, 6.644, 18.274], [7.076, 3.443, 23.672], [7.079, 0.919, 23.873], [8.83, 8.661, 25.636], [0.988, 2.885, 19.576], [8.726, 10.131, 21.988], [7.077, 4.699, 25.256], [7.135, 3.597, 21.567], [3.603, 8.765, 21.54], [7.073, 7.763, 19.901], [8.833, 0.603, 25.684], [7.249, 7.66, 17.756], [8.79, 4.901, 21.966], [5.383, 2.237, 22.063], [5.176, 10.119, 21.322], [6.403, 2.518, 19.914], [3.587, 8.692, 23.677], [6.423, 9.472, 17.084], [8.83, 7.288, 24.164], [8.776, 9.078, 17.889], [7.187, 0.076, 20.017], [10.118, 2.756, 18.493], [7.267, 5.35, 12.486], [4.649, 1.115, 13.03], [6.729, 4.005, 15.437], [1.967, 10.142, 22.145], [4.37, 5.621, 15.675], [9.736, 1.093, 18.113], [8.07, 1.282, 14.718], [10.349, 3.658, 17.101], [2.769, 0.65, 17.49], [0.064, 5.399, 20.293], [4.867, 2.041, 11.555], [3.488, 2.223, 10.822], [6.994, 2.314, 15.662], [5.408, 1.187, 20.184], [3.642, 8.785, 17.471], [3.635, 10.242, 15.04], [2.389, 9.661, 18.108], [5.586, 6.43, 18.144], [7.11, 5.182, 20.126], [0.802, 9.155, 17.541], [7.565, 2.075, 17.23], [10.065, 0.906, 12.905], [10.426, 7.806, 18.356], [8.886, 3.429, 19.467], [5.492, 1.58, 15.713], [1.93, 0.832, 20.9], [5.696, 5.223, 16.587]]}, "structure_after_r2SCAN": {"cell_angstrom": [10.5, 10.5, 31.0], "elements": "O O O O O Si O Si O O O O Si O Si O Si O Si O O O O Si O Si Si Si O Si O O O Si O Si Si O Si Si O O Si O O Si O Si O O O O O O O Si Si O O O O Si O O O O O O Si O O Si O Hf O O O O Hf Hf O O Hf O O Hf O O Hf O Hf O O O O O Hf O Hf O O O O O O O Hf O O O Hf Hf Hf O O Hf O Hf Hf O O O Hf Hf Hf O O O O O O Hf Hf Hf O O Hf O O O O O O Hf O O Tc O O O O O O O O O O V O V V O O V O O O O O V O O V Tc", "tags": "000101110101011001100000000101101110000000101101110011000101111110111101122221211211221121212222121122221221211221121212221111222112111211111212111111111111111111111111111111", "positions_angstrom": [[1.98, 3.914, 8.073], [7.871, 2.614, 8.19], [5.545, 5.747, 6.695], [5.233, 8.288, 10.664], [4.013, 0.08, 6.114], [1.056, 1.313, 12.252], [3.414, 4.928, 10.602], [0.806, 4.469, 11.892], [9.98, 6.447, 5.313], [8.286, 2.806, 12.881], [4.756, 4.007, 8.462], [5.997, 1.178, 10.607], [0.583, 4.335, 8.802], [7.274, 9.553, 9.851], [3.819, 8.64, 11.342], [0.914, 9.46, 9.052], [7.845, 2.907, 6.576], [1.068, 2.921, 12.248], [2.009, 0.006, 9.637], [8.814, 4.104, 6.054], [8.344, 1.584, 5.74], [6.611, 7.559, 8.372], [1.002, 4.284, 5.659], [5.262, 9.753, 6.731], [1.362, 9.98, 6.538], [8.335, 0.04, 6.262], [10.143, 5.045, 6.153], [8.607, 1.252, 13.162], [5.351, 8.254, 6.107], [5.838, 5.126, 11.912], [4.036, 9.162, 12.86], [2.798, 0.661, 8.366], [9.867, 4.876, 12.51], [7.409, 0.374, 10.736], [2.163, 0.599, 13.21], [9.176, 7.733, 5.951], [5.084, 4.227, 6.893], [10.095, 8.07, 7.248], [2.203, 3.553, 6.485], [0.196, 9.522, 7.603], [6.27, 3.27, 6.325], [4.989, 9.603, 8.318], [3.602, -0.002, 13.643], [9.394, 0.018, 7.518], [8.662, 1.277, 10.262], [4.493, 5.296, 9.422], [2.123, 1.965, 6.18], [3.198, 5.887, 11.888], [7.697, 0.192, 12.339], [4.005, 6.605, 8.667], [6.756, 10.362, 6.602], [8.835, 9.25, 5.334], [2.83, 7.384, 11.452], [3.726, 7.1, 20.52], [10.26, 2.956, 8.975], [2.582, 0.539, 6.767], [6.294, 7.138, 6.824], [3.133, 9.805, 10.521], [7.734, 7.048, 6.143], [4.634, 5.907, 12.691], [8.361, 3.876, 10.524], [8.457, 4.225, 12.105], [5.608, 3.553, 18.104], [1.942, 5.297, 12.697], [1.148, 0.875, 10.708], [10.331, 5.324, 7.756], [5.861, 5.466, 10.343], [0.764, 4.885, 10.317], [8.775, 2.687, 9.492], [5.564, 3.534, 12.166], [3.7, 4.014, 6.076], [5.973, 8.723, 9.287], [7.128, 6.093, 16.617], [1.901, 6.977, 24.606], [5.399, 0.294, 26.134], [0.151, 0.607, 24.308], [5.398, 3.101, 26.072], [1.286, 6.665, 18.954], [8.902, 1.726, 24.601], [4.589, 10.187, 16.92], [5.348, 0.491, 18.878], [1.899, 0.294, 26.129], [3.734, 3.222, 21.972], [2.785, 9.514, 20.257], [5.403, 8.354, 26.08], [5.402, 6.978, 24.611], [1.994, 4.393, 22.278], [0.481, 0.12, 20.868], [3.652, 9.642, 25.706], [1.883, 7.234, 22.344], [0.153, 9.644, 25.704], [10.19, 7.96, 20.455], [3.651, 0.608, 24.314], [8.902, 5.541, 26.131], [5.396, 5.54, 26.134], [7.155, 8.386, 24.129], [10.549, 3.497, 22.076], [0.151, 5.86, 24.312], [7.64, -0.063, 18.513], [5.442, 7.282, 22.417], [1.9, 5.54, 26.127], [3.651, 5.861, 24.311], [1.897, 3.101, 26.067], [7.15, 5.862, 24.319], [5.362, 4.463, 22.259], [3.644, 3.13, 24.117], [0.148, 4.39, 25.696], [1.842, 1.926, 22.452], [0.151, 8.381, 24.126], [8.844, 7.322, 22.452], [8.8, 6.002, 20.896], [3.647, 4.391, 25.698], [5.4, 1.726, 24.605], [8.955, 2.158, 22.364], [3.683, 4.575, 20.391], [7.152, 9.644, 25.71], [3.681, 1.452, 20.765], [1.9, 1.726, 24.598], [7.117, 8.779, 21.953], [1.904, 8.352, 26.075], [8.9, 3.102, 26.07], [0.146, 3.132, 24.113], [2.077, 5.822, 20.821], [5.377, 5.84, 20.736], [10.44, 9.011, 22.186], [9.078, 6.394, 18.698], [7.149, 3.135, 24.119], [7.151, 0.611, 24.32], [8.903, 8.353, 26.083], [0.773, 2.625, 20.128], [8.767, 9.839, 22.44], [7.149, 4.391, 25.703], [7.191, 3.295, 22.023], [3.668, 8.46, 21.973], [7.117, 7.419, 20.338], [8.906, 0.295, 26.131], [7.232, 7.354, 18.15], [8.858, 4.615, 22.391], [5.458, 1.946, 22.498], [5.222, 9.815, 21.756], [6.604, 2.127, 20.365], [3.66, 8.384, 24.124], [6.338, 9.108, 17.466], [8.902, 6.98, 24.611], [8.726, 8.805, 18.259], [7.183, -0.316, 20.408], [10.131, 2.452, 18.785], [7.322, 5.301, 12.534], [4.725, 1.131, 13.284], [6.775, 3.676, 15.767], [2.06, 9.833, 22.6], [4.385, 5.14, 16.22], [9.599, 0.786, 18.845], [8.102, 1.131, 14.74], [10.801, 2.889, 17.326], [2.829, 0.349, 17.867], [0.137, 5.14, 20.746], [4.921, 1.99, 11.743], [3.524, 2.154, 11.042], [7.089, 1.983, 15.869], [5.511, 0.848, 20.562], [3.597, 8.477, 17.771], [3.684, 10.092, 15.22], [2.412, 9.363, 18.514], [5.64, 6.066, 18.592], [7.175, 4.838, 20.593], [0.766, 8.991, 18.01], [7.797, 1.65, 17.368], [10.154, 0.884, 12.979], [10.403, 7.611, 18.798], [8.859, 3.502, 19.162], [5.62, 1.198, 16.049], [2.027, 0.515, 21.331], [5.8, 4.845, 17.034]]}, "run_times": ["melt and quench of 2 cells with the learned potential PET-MAD, 64 runs (174 atoms): 2,580 to 5,944 s each on 4 vCPUs (AMD EPYC, Intel Xeon).", "r²SCAN relaxation, 127 runs (174 atoms): 127 to 1,290 s each on 16 vCPUs (AMD EPYC, Intel Xeon).", "HSE06 single point, 4 runs (174 atoms): 1,443 to 2,003 s each on 16 vCPUs (Intel Xeon)."]}